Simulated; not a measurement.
{"formula": "CrGe2F6", "space_group": "C2/c", "property": "infrared spectrum", "method": {"name": "r²SCAN+U+rVV10 (U = 1 eV on Cr), from the harmonic vibrations at Γ and the Born charges, with those charges from Berry phases, and with the electronic permittivity in HSE06", "program": "dft", "known_error": "In our tests of r²SCAN on 200 measured infrared and Raman lines of 41 crystals, half of the frequencies were within 1.6% and nine in ten within 7%, soft ones worst, but no intensity was compared with a measurement; none of those tests was on a magnet."}, "notes": ["In our tests HSE06's electronic permittivity was 5% below the measured one in MnO, and 7 to 25% below PBEsol+U's in four oxides.", "By symmetry, the optical modes are 13Ag + 14Bg, seen in Raman spectra alone; and 12Au + 12Bu, seen in infrared spectra alone.", "Only a few kinds of bond are examined in naming a mode's motion, so it may also stretch others.", "The lines are at their harmonic, transverse frequencies. Stability away from Γ wasn't calculated. Intensities are areas, averaged over directions and for a mole of the formula as it's written. A relative one has the largest as 100, and is null where symmetry forbids the line. Brackets give the direction of the field that is absorbed. Only the main shares of the kinetic energy are given.", "The remaining notes are on the crystal's structure and ground state.", "In our tests on five chlorides and bromides, the gap in r²SCAN with a U was up to 1.5 eV too narrow. We have tested no fluoride, whose gap may be several eV too narrow.", "r²SCAN+U+rVV10 can choose the wrong magnetic order, or give one to a crystal that really has none."], "caution": "The crystal's structure or ground state is in some doubt; see the notes after the results.", "structure": {"cell": {"a": 10.128, "b": 12.084, "c": 5.522, "beta": 119.03}, "sites": [["Cr", "4e", 0, 0.0907, 0.25], ["Ge", "8f", 0.175, 0.3829, 0.6702], ["F", "8f", 0.1126, 0.0788, 0.0401], ["F", "8f", 0.1415, 0.4806, 0.0147], ["F", "8f", 0.2066, 0.1424, 0.5223]], "relaxed_in": "r²SCAN+U+rVV10 (U = 1 eV on Cr)", "starting_structure": "a calculated one from the Alexandria database"}, "values": {"infrared_active_lines": 24, "strongest_line_cm-1": 364, "its_intensity_km_per_mol": 619, "total_intensity_km_per_mol": 2479, "highest_polar_longitudinal_frequency_cm-1": 618, "lines": [{"frequency_cm-1": 41, "symmetry": "Au (∥ b)", "relative_intensity": 0, "raman_active": false, "kinetic_energy": "Cr 60%, Ge 28%"}, {"frequency_cm-1": 47, "symmetry": "Bg", "relative_intensity": null, "raman_active": true, "kinetic_energy": "Ge 45%, F 38%, Cr 16%"}, {"frequency_cm-1": 59, "symmetry": "Ag", "relative_intensity": null, "raman_active": true, "kinetic_energy": "Ge 59%, F 31%"}, {"frequency_cm-1": 64, "symmetry": "Bg", "relative_intensity": null, "raman_active": true, "kinetic_energy": "Ge 48%, F 37%"}, {"frequency_cm-1": 65, "symmetry": "Ag", "relative_intensity": null, "raman_active": true, "kinetic_energy": "Cr 71%, Ge 18%"}, {"frequency_cm-1": 72, "symmetry": "Bu (⊥ b)", "relative_intensity": 1, "raman_active": false, "kinetic_energy": "F 50%, Cr 26%, Ge 24%"}, {"frequency_cm-1": 83, "symmetry": "Bg", "relative_intensity": null, "raman_active": true, "kinetic_energy": "Ge 61%, F 26%"}, {"frequency_cm-1": 84, "symmetry": "Au (∥ b)", "relative_intensity": 1, "raman_active": false, "kinetic_energy": "Ge 74%, F 26%"}, {"frequency_cm-1": 95, "symmetry": "Bu (⊥ b)", "relative_intensity": 7, "raman_active": false, "kinetic_energy": "Ge 64%, F 34%"}, {"frequency_cm-1": 106, "symmetry": "Bu (⊥ b)", "relative_intensity": 7, "raman_active": false, "kinetic_energy": "F 86%"}, {"frequency_cm-1": 122, "symmetry": "Bg", "relative_intensity": null, "raman_active": true, "kinetic_energy": "Ge 47%, Cr 31%, F 22%"}, {"frequency_cm-1": 122, "symmetry": "Ag", "relative_intensity": null, "raman_active": true, "kinetic_energy": "Ge 59%, F 40%"}, {"frequency_cm-1": 133, "symmetry": "Bu (⊥ b)", "relative_intensity": 5, "raman_active": false, "kinetic_energy": "F 86%"}, {"frequency_cm-1": 141, "symmetry": "Bg", "relative_intensity": null, "raman_active": true, "kinetic_energy": "F 91%"}, {"frequency_cm-1": 141, "symmetry": "Au (∥ b)", "relative_intensity": 6, "raman_active": false, "kinetic_energy": "F 87%"}, {"frequency_cm-1": 147, "symmetry": "Ag", "relative_intensity": null, "raman_active": true, "kinetic_energy": "F 60%, Ge 37%"}, {"frequency_cm-1": 148, "symmetry": "Au (∥ b)", "relative_intensity": 2, "raman_active": false, "kinetic_energy": "Ge 50%, F 46%"}, {"frequency_cm-1": 157, "symmetry": "Ag", "relative_intensity": null, "raman_active": true, "kinetic_energy": "F 66%, Ge 34%"}, {"frequency_cm-1": 162, "symmetry": "Bu (⊥ b)", "relative_intensity": 32, "raman_active": false, "kinetic_energy": "F 76%, Ge 23%"}, {"frequency_cm-1": 176, "symmetry": "Bg", "relative_intensity": null, "raman_active": true, "kinetic_energy": "F 90%"}, {"frequency_cm-1": 184, "symmetry": "Au (∥ b)", "relative_intensity": 4, "raman_active": false, "kinetic_energy": "F 70%, Ge 15%, Cr 15%"}, {"frequency_cm-1": 185, "symmetry": "Ag", "relative_intensity": null, "raman_active": true, "kinetic_energy": "F 87%"}, {"frequency_cm-1": 199, "symmetry": "Ag", "relative_intensity": null, "raman_active": true, "kinetic_energy": "F 73%, Ge 18%"}, {"frequency_cm-1": 204, "symmetry": "Bg", "relative_intensity": null, "raman_active": true, "kinetic_energy": "F 88%"}, {"frequency_cm-1": 222, "symmetry": "Au (∥ b)", "relative_intensity": 1, "raman_active": false, "kinetic_energy": "F 81%, Ge 18%"}, {"frequency_cm-1": 248, "symmetry": "Bu (⊥ b)", "relative_intensity": 12, "raman_active": false, "kinetic_energy": "F 56%, Cr 22%, Ge 22%"}, {"frequency_cm-1": 255, "symmetry": "Bg", "relative_intensity": null, "raman_active": true, "kinetic_energy": "F 48%, Ge 29%, Cr 23%"}, {"frequency_cm-1": 259, "symmetry": "Bu (⊥ b)", "relative_intensity": 20, "raman_active": false, "kinetic_energy": "F 87%"}, {"frequency_cm-1": 277, "symmetry": "Au (∥ b)", "relative_intensity": 16, "raman_active": false, "kinetic_energy": "F 92%"}, {"frequency_cm-1": 286, "symmetry": "Au (∥ b)", "relative_intensity": 1, "raman_active": false, "kinetic_energy": "F 91%"}, {"frequency_cm-1": 286, "symmetry": "Ag", "relative_intensity": null, "raman_active": true, "kinetic_energy": "F 86%"}, {"frequency_cm-1": 289, "symmetry": "Bu (⊥ b)", "relative_intensity": 26, "raman_active": false, "kinetic_energy": "F 65%, Ge 29%"}, {"frequency_cm-1": 297, "symmetry": "Bg", "relative_intensity": null, "raman_active": true, "kinetic_energy": "F 91%", "motion": "stretches Ge–F"}, {"frequency_cm-1": 310, "symmetry": "Ag", "relative_intensity": null, "raman_active": true, "kinetic_energy": "F 92%"}, {"frequency_cm-1": 313, "symmetry": "Bg", "relative_intensity": null, "raman_active": true, "kinetic_energy": "F 84%"}, {"frequency_cm-1": 334, "symmetry": "Bg", "relative_intensity": null, "raman_active": true, "kinetic_energy": "F 81%", "motion": "stretches Ge–F"}, {"frequency_cm-1": 348, "symmetry": "Au (∥ b)", "relative_intensity": 2, "raman_active": false, "kinetic_energy": "F 93%"}, {"frequency_cm-1": 364, "symmetry": "Au (∥ b)", "relative_intensity": 15, "raman_active": false, "kinetic_energy": "F 88%", "motion": "stretches Ge–F"}, {"frequency_cm-1": 364, "symmetry": "Bu (⊥ b)", "relative_intensity": 100, "raman_active": false, "kinetic_energy": "F 84%", "motion": "stretches Ge–F"}, {"frequency_cm-1": 364, "symmetry": "Ag", "relative_intensity": null, "raman_active": true, "kinetic_energy": "F 94%"}, {"frequency_cm-1": 418, "symmetry": "Ag", "relative_intensity": null, "raman_active": true, "kinetic_energy": "F 91%", "motion": "stretches Ge–F"}, {"frequency_cm-1": 427, "symmetry": "Bu (⊥ b)", "relative_intensity": 18, "raman_active": false, "kinetic_energy": "F 62%, Cr 36%"}, {"frequency_cm-1": 436, "symmetry": "Bg", "relative_intensity": null, "raman_active": true, "kinetic_energy": "F 59%, Cr 38%"}, {"frequency_cm-1": 448, "symmetry": "Ag", "relative_intensity": null, "raman_active": true, "kinetic_energy": "F 92%"}, {"frequency_cm-1": 453, "symmetry": "Au (∥ b)", "relative_intensity": 0, "raman_active": false, "kinetic_energy": "F 100%"}, {"frequency_cm-1": 463, "symmetry": "Bu (⊥ b)", "relative_intensity": 35, "raman_active": false, "kinetic_energy": "F 63%, Cr 36%"}, {"frequency_cm-1": 468, "symmetry": "Bg", "relative_intensity": null, "raman_active": true, "kinetic_energy": "F 69%, Cr 29%"}, {"frequency_cm-1": 503, "symmetry": "Bu (⊥ b)", "relative_intensity": 30, "raman_active": false, "kinetic_energy": "F 76%, Ge 23%", "motion": "stretches Ge–F"}, {"frequency_cm-1": 507, "symmetry": "Ag", "relative_intensity": null, "raman_active": true, "kinetic_energy": "F 75%, Ge 25%", "motion": "stretches Ge–F"}, {"frequency_cm-1": 558, "symmetry": "Bg", "relative_intensity": null, "raman_active": true, "kinetic_energy": "F 77%, Ge 19%", "motion": "stretches Ge–F"}, {"frequency_cm-1": 569, "symmetry": "Au (∥ b)", "relative_intensity": 57, "raman_active": false, "kinetic_energy": "F 80%, Ge 20%", "motion": "stretches Ge–F"}]}, "ground_state": {"method": "r²SCAN+U+rVV10", "program": "dft", "energy_above_hull_meV_per_atom": 202, "magnetic_order": "antiferromagnetic"}, "notes_on_the_results": {"notes": ["The Born charges, as means over directions and each element's atoms, are 2.13 for Cr, 2.43 for Ge and −1.16 for F. A line's dipole needn't follow from the mean Born charges, since their principal values run from 1.51 to 3.13 for Cr, from 2.07 to 2.99 for Ge and from −2.35 to −0.44 for F.", "The remaining notes are on the crystal's structure and ground state.", "Another structure of this formula, one from Alexandria in space group P-1, lies 71 meV per atom below the crystal."]}, "run_times": {"this_property": ["r²SCAN+U+rVV10 finite-difference Γ-point phonons with their ground state (36 atoms, 36 k-points, spin-polarised): 11 min on 16 vCPUs (AMD EPYC).", "r²SCAN+U+rVV10 single point with Berry-phase polarisation, 28 runs (36 atoms, 72 k-points, spin-polarised): 21 s to 4.4 min each on 16 vCPUs, summing to 45 min.", "HSE06 single point (36 atoms, 8 k-points, spin-polarised): 8.1 min on 16 vCPUs (AMD EPYC).", "HSE06 DFPT permittivity and Born charges with their ground state (36 atoms, 8 k-points, further k-points of its own for the field's response, spin-polarised): 17 min on 32 vCPUs (Intel Xeon).", "Together these used 26 vCPU-hours."]}}